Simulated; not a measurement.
{"formula": "Ba3Ti2O7", "space_group": "Fmm2", "property": "point defect", "of": {"defect": "Nb on Ti's site"}, "method": {"name": "r²SCAN supercell at one k-point, searched from several starting structures in PBEsol, relaxed in VASP, given its energies by single points in our DFT code, corrected for its size, and set against HSE06's band edges", "program": "VASP 6.6.1 for the supercells' structures, with our DFT code for their energies, our DFT code for the band edges and the permittivity, and pydefect 0.10.1 for the correction", "known_error": "Twenty donors' levels were 0.15 eV from measured ones on average, but the seven deeper than 0.1 eV were 0.4 off and the worst 1.4; formation energies were 0.5 eV off for Schottky and Frenkel pairs, nearly all in halides, and a like calculation of neutral oxygen vacancies was 0.8 eV off. All those tests but the oxygen vacancies' had VASP's energies for the supercells, and not our DFT code's. The cells weren't relaxed again in our DFT code, which would usually change the energies only slightly."}, "notes": ["Charges from +1 to −1 were calculated, in a supercell of 108 atoms whose images lie 12.1 Å apart. There, at one mean-value k-point, away from Γ, VASP relaxed eight defect structures with PBEsol, and then, with r²SCAN, the best at each charge that the defect held. A relaxation stops, often at its first step in the second functional, once it is predicted to gain under 4 meV more in the first or 8 meV in the second, and that gain is counted. One that runs out of steps may have up to 50 meV left. The size correction (after Kumagai and Oba) uses a static permittivity of 27 to 50 by axis.", "Only the nearest neighbours are listed, so longer bonds may be left out. In such a compound of Ti, HSE06's gap may be too wide as well as too narrow, and the levels' depths err with it. The edges' error also passes into the formation energies of charged states, and of those with a shallow or localised carrier.", "The remaining notes are on the crystal's structure and ground state.", "The gap in r²SCAN is typically 20 to 30% too narrow, by our tests."], "caution": "Some of these results are doubtful; see the notes after them.", "structure": {"cell": {"a": 5.697, "b": 21.234, "c": 5.714}, "sites": [["Ba", "4a", 0, 0, 0], ["Ba", "8c", 0, 0.1835, 0.0014], ["Ti", "8c", 0, 0.095, 0.4882], ["O", "4a", 0, 0, 0.5147], ["O", "8c", 0, 0.1861, 0.5142], ["O", "16e", 0.245, 0.0945, 0.2659]], "relaxed_in": "r²SCAN", "starting_structure": "a calculated one from the Materials Project"}, "values": {"host_band_gap_eV": 3.87, "stable_charges": [1, 0], "further_charges_may_be_stable": true, "transition_levels": [{"charges": "+1/0", "above_valence_band_eV": null, "below_conduction_band_eV": null}], "formation_energy_with_fermi_level_at_valence_band_top_eV": {"+1": -3.28, "0": null}, "formation_energy_with_fermi_level_in_mid_gap_eV": -1.34, "growth_for_these_energies": {"favours_the_defect": "most", "chemical_potentials_from_elements_at_0_K_eV": {"Nb": -2.02, "Ti": -3.25}, "in_equilibrium_with": ["solid Ba₂TiO₄ from the Materials Project", "solid Ba₃Ti₂NbO₉ from Alexandria"]}, "unpaired_electrons": {"+1": 0, "0": 1}}, "ground_state": {"method": "r²SCAN", "program": "our DFT code", "energy_above_hull_meV_per_atom": 5, "magnetic_order": "none"}, "notes_on_the_results": {"notes": ["Aligned by the mean electrostatic potential, HSE06's valence-band top lies 0.72 eV below r²SCAN's, and its conduction-band bottom 0.43 eV above r²SCAN's, whose gap is 2.72 eV with the supercell's settings. Unless it is said below, a deep level stays put while those edges move, so its depth changes by that edge's shift.", "The formation energies and levels are from single points in our DFT code with r²SCAN, at the same k-point, on the structures that VASP relaxed: the perfect cell's and the defect's at charges of +1 and 0, and also as the trapped electron distorts it. The elements' energies are our DFT code's too, as the chemical potentials are. The structures, the spins, the orbitals that decide which states count and the relaxation that follows a capture are VASP's. So are r²SCAN's own gap and band edges above.", "It isn't known whether the defect can turn negative.", "At a charge of +1, it has 6 O at 1.97 to 2.07 Å, where Ti had 6 O at 1.89 to 2.15 Å. At a charge of 0 the defect has the localised electron. 32% of its orbital is on one Ti, with 14% on one Nb and 32% in all on four more Ti, up to 5.7 Å away. The first Ti's 6 bonds to O, of 1.89 to 2.14 Å, change by between −0.06 and +0.13 Å.", "These energies put the crystal 5 meV per atom above its competing phases of other formulas, which is within the functional's error, so it is taken as level with them, which narrows the chemical potentials' range or fixes them.", "The following capture's numbers are only for information, and aren't settled, since the energy of one of its two charges isn't. At a charge of 0 the defect can capture a hole from the valence-band top, which frees 3.53 eV. The atoms then move, by 1.7 amu^½ Å in mass-weighted distance, and give 0.70 eV to phonons, so the emission peaks at 2.82 eV. Of that relaxation, 0.32 eV is the correction for the cell's size, mostly for the ions' polarisation beyond it. The motion and its forces are only those within the cell. By the forces that set off that motion, the phonons' mean energy is 65 meV, and so the Huang–Rhys factor is 11. That makes the band 0.51 eV wide at half its height in the cold, and 0.55 eV at 300 K. The two states' parabolas cross 2.8 eV up, which is the classical barrier to capture without light. Any error in HSE06's gap passes into these energies.", "Where Nb has a partly filled d or f shell, its levels are less sure, since r²SCAN misplaces such a shell. At a charge of −1 the extra electrons spread widely from each of the search's usual starting structures that settled in PBEsol, whose conduction band lies too low. So four distorted starting structures were relaxed again at a k-point where that band lies 0.39 eV higher. None gave a settled structure with those electrons localised in the gap. A DX centre isn't ruled out.", "At a charge of 0 the electron is loosely trapped. In our tests such ones came out up to 1.1 eV deeper than in HSE06, so that charge's energy and levels aren't settled.", "These numbers aren't settled, and are only for information. With the Fermi level at the valence-band top, the formation energy came out at 0.25 eV at a charge of 0. A localised carrier's energy is from an orbital of the distorted cell without it, and moves with its band edge from r²SCAN to HSE06. Counted from the valence-band top, the runs put the level (+1/0) at 3.53 eV.", "O₂ is taken as no richer than at 1000 K and 1 bar, and all else is at 0 K. With the Fermi level less than 3.28 eV above the valence-band top its energy is below zero, so it would form until it had pushed the Fermi level back."]}, "run_times": {"this_property": ["Our DFT code, r²SCAN single point, 5 runs: from 15 s (12 atoms, 64 k-points) to 3.8 min (108 atoms, 1 k-point, spin-polarised) on 4 vCPUs (Intel Xeon), summing to 10 min.", "Our DFT code, HSE06 single point with band energies (12 atoms, 64 k-points, bands at 2 k-points): 19 min on 16 vCPUs (AMD EPYC).", "Our DFT code, r²SCAN single point with band energies, 2 runs (12 atoms, 135 k-points): 16 s (bands at 4 k-points) and 36 s (bands at 19 k-points) on 4 vCPUs.", "Our DFT code, r²SCAN DFPT Γ-point phonons, permittivity and Born charges with their ground state (12 atoms, 96 k-points, further k-points of its own for the field's response): 36 s on 16 vCPUs (AMD EPYC).", "pydefect, finite-size charge corrections, 15 runs: 2 to 3 s each on 4 vCPUs (AMD EPYC), summing to 35 s.", "Its runs, timed or not, include those on the perfect crystal, and any on an element, but not those behind its hull of competing phases."]}}